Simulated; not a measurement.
{"formula": "Er2CdS4", "space_group": "Fd-3m", "property": "dielectric response", "method": {"name": "r²SCAN perturbation theory, at 0 K", "program": "our DFT code", "known_error": "In our tests against measurements, in r²SCAN, electronic permittivities of main-group and closed-shell compounds were typically 4% too high (65 crystals), and static ones under 20 were 4% off (85, mostly measured at room temperature), but no tested crystal had 4f in the core without being an oxide."}, "notes": ["The indices and the reflectance, at normal incidence, hold well below the gap and above the vibrations, and the polarisability is by Clausius and Mossotti's relation.", "Tensors have x along a and y in the plane of a and b, and a Born tensor is that of the atom at its site's listed position, with a row for each direction of the field.", "The listed frequencies are harmonic, at Γ and transverse, with each degenerate set given once. Stability away from Γ wasn't calculated.", "The remaining notes are on the crystal's structure and ground state.", "Er is calculated as trivalent, with its 4f electrons held in the core, so their moment and levels are left out. Its PAW file is pslibrary's, regenerated with an added f projector that was set by agreement with VASP.", "The gap in r²SCAN is typically 20 to 30% too narrow, by our tests."], "caution": "The crystal's structure or ground state is in some doubt; see the notes after the results.", "values": {"static_permittivity": 13.1, "electronic_permittivity": 5.56, "ionic_permittivity": 7.5, "refractive_index": 2.36, "principal_refractive_indices": [2.358, 2.358, 2.358], "birefringence": 0.0, "reflectance_below_the_gap": 0.164, "electronic_polarisability_Å3_per_formula_unit": 25.0, "static_permittivity_tensor": [[13.1, 0, 0], [0, 13.1, 0], [0, 0, 13.1]], "electronic_permittivity_tensor": [[5.56, 0, 0], [0, 5.56, 0], [0, 0, 5.56]], "born_charges_e": [{"site": "Er", "mean": 3.7, "tensor": [[3.7, 0.41, 0.41], [0.41, 3.7, 0.41], [0.41, 0.41, 3.7]]}, {"site": "Cd", "mean": 2.59}, {"site": "S", "mean": -2.5, "tensor": [[-2.5, -0.2, -0.2], [-0.2, -2.5, -0.2], [-0.2, -0.2, -2.5]]}], "infrared_active_frequencies_cm-1": [73, 151, 188, 274], "permittivity_that_each_adds": [0.36, 0.72, 5.36, 1.06], "other_optical_frequencies_cm-1": [49, 86, 94, 168, 204, 207, 213, 239, 250, 296, 324, 343], "highest_polar_longitudinal_frequency_cm-1": 325}, "structure": {"origin_choice": 2, "cell": {"a": 11.155}, "sites": [["Er", "16c", 0, 0, 0], ["Cd", "8b", 0.375, 0.375, 0.375], ["S", "32e", 0.2425, 0.2425, 0.2425]], "relaxed_in": "r²SCAN", "starting_structure": "a measured one from the Crystallography Open Database"}, "ground_state": {"method": "r²SCAN", "program": "our DFT code", "energy_above_hull_meV_per_atom": 0, "magnetic_order_without_4f_moments": "none"}, "notes_on_the_results": {"notes": ["Of the 7.50 that the ions add to the mean permittivity, 5.36 comes from the vibration at 188 cm⁻¹ (kinetic energy 75% S and 25% Er), 1.06 from that at 274 cm⁻¹ (89% S) and 0.72 from that at 151 cm⁻¹ (65% Er and 31% Cd). The lowest vibration that adds 0.1 or more is at 73 cm⁻¹ (46% Cd, 43% Er and 10% S), and adds 0.36. The polar vibrations' mean frequency, weighted by what each adds and taken over inverse squares, is 168 cm⁻¹.", "The lowest optical vibration's kinetic energy is 86% Er and 14% S, and the highest one's 100% S.", "The structure's symmetry forbids piezoelectricity.", "The remaining notes are on the crystal's structure and ground state.", "Learned potentials relaxed some other structures of this formula and put them higher, and DFT didn't calculate them, so one may still be lower."]}, "run_times": {"this_property": ["Our DFT code, r²SCAN DFPT Γ-point phonons, permittivity and Born charges with their ground state (14 atoms, 4×4×4 k-mesh, 6×6×6 k-mesh for the field's response in a reduced basis): 9.8 min on 16 vCPUs (Intel Xeon)."]}}